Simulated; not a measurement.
{"subject": "A step of wet etching: the Si–Si bond of Si(SiH₃)₂(OH)–SiH₃, attacked in water by Cl₂, as an oxidant, with 3 further water molecules", "context": "The cluster is a free molecule that stands for one site of silicon, with no lattice to hold it. The etchant is met in HCl with an oxidant. Clusters and etchants are crossed systematically, so this needn't be a workable etch, and one step's rate isn't a film's etch rate.", "cluster_smiles": "O[Si:1]([SiH3])([SiH3])[SiH3:2]", "etchant_smiles": "[Cl:3][Cl:4]", "numbered_atoms": "1 is the centre, 2 leaves it, and 3 or an atom like it attacks, and parts from 4. Protons on N, O, S and halogens are free to move, so the names are of the starting forms.", "total_charge": 0, "method": {"search": "A learned potential (OrbMol-v2), with a correction for the solvent that we fitted to DFT, searched at random for the complexes, intermediates and saddles, with protons passing directly or by way of the other molecules. It kept only paths on which the named etchant breaks the named bond, though a water may bind the centre too, and which leave the cluster's other bonds whole. So an attack by another of the molecules, on another bond or on a capping group may be faster. Most of that search ran on a quicker network that we taught to copy the potential, which then refined the lowest. All structures are closed shells, so no path by way of radicals, or of the solid's own electrons and holes, was searched.", "structures_and_vibrations": "B3LYP-D4 in PySCF, in a C-PCM continuum of water with SMD's radii (but at least 2 Å for metals), then converged the lowest candidates, followed each saddle downhill to both its ends by relaxations in short steps, and gave the vibrations, by differences of its forces. Its basis is def2-SVP on H to F, and def2-TZVP on heavier atoms without the main groups' f functions, with diffuse functions on N, chalcogens and halogens. Every structure, vibration and energy here is from DFT or beyond. ", "energies": "Final energies are single points by PySCF, in the def2-TZVPD basis with density fitting, in SMD's continuum of water at 25 °C, with SMD18's radii for Br and I and at least 2 Å for each metal. Elements past Kr have def2's scalar-relativistic core potentials, and there is no other relativity, no spin–orbit coupling and no counterpoise correction. The second continuum is C-PCM, with 1.2 times the van der Waals radii (1.32 Å for H, and at least 2.4 Å for metals) and no surface tensions. The values in a vacuum are on the same structures. There most ions with two or more negative charges don't bind their last electrons, which only the basis holds in. CCSD(T) is a composite estimate of its basis limit in a vacuum, with ωB97M-V's solvation energy added: Hartree–Fock in quadruple zeta, MP2's correlation extrapolated from triple and quadruple zeta (both by PySCF), and Psi4's DLPNO-CCSD(T) less its local MP2 in triple zeta, with its normal cut-offs, but for a tight one on pairs and looser ones on triples. The bases are jun-cc-pV(n+d)Z for H, B to F and Al to Cl, cc-pwCVnZ for the d block, and aug-cc-pwCVnZ less its highest diffuse shell for the heavier p block, with core potentials from Cu on. The d block's outer cores and the heavier p block's d shells are correlated, and other cores are frozen. On 14 small reactions of ours, the local approximation was 0.014 eV (0.6% of their mean size) from canonical CCSD(T) on average, and at most 0.04 eV (3%), and bound every complex a little too weakly.", "charges_and_bond_orders": "Charges, Wiberg's bond orders (both in intrinsic atomic orbitals) and frontier levels are ωB97M-V's in SMD. Atoms are numbered by their lines in that point's own structure, and angles are in degrees.", "free_energies": "A free energy adds to each method's energy the zero-point and thermal terms of a rigid rotor and harmonic oscillator, with Grimme's free-rotor entropy for soft modes, at 1 mol/L. Each state is the lowest arrangement that was found for it, with no symmetry number or entropy of conformers, so values are for one bond. Changes of conformer and of hydrogen bonds, the moves of protons away from an intermediate's centre or within the reactants' and products' complexes, and a metal's uptake of water are all taken to be fast.", "barriers_and_rates": "The barrier is the largest rise in free energy along the path, from the separate reactants, their complex, or any intermediate that is reached before that rise's top. B3LYP-D4, with estimated thermal terms, judges which minima off the path are so reached. But where such a minimum seemed deep enough to raise the barrier, and its way in lay within about 30 kJ/mol of that top, ωB97M-V at 25 °C settles it for all methods. Every method's barrier is along the path that is lowest by ωB97M-V, which needn't be its own lowest. Rates are Eyring's, with no tunnelling or recrossing. The continuum is that of pure water at 25 °C at every temperature, which is a rough stand-in for a hot or concentrated bath, and its own entropy is counted in the energy. Bringing molecules together costs a gas's entropy here, so a barrier from the separate reactants probably grows too fast with temperature, by roughly 15 kJ/mol in 100 K, and these rates give no reliable activation energy."}, "known_errors": "These calculations missed their check against measurements, in every method. On 31 measured rates of molecules in water, ωB97M-V's barriers are 13 kJ/mol (17%) off on average, which is over a hundredfold in rate. It orders 49 of 53 clearly different pairs of molecules' rates rightly, but its differences are about as far off as the measured ones are large. Against 19 etch rates of Si, Ge and their compounds, each taken as one site's barrier, it's 27 kJ/mol (30%) off, and orders only 16 of 21 clear pairs rightly, so it doesn't predict selectivities. Its 22 activation energies are 30 kJ/mol (51%) too low on average. No molecule tested an oxidation, fluoride's attack on Si, or any bond of Si or Ge but Si–O, and nothing tested HfO₂, ZrO₂, a low-k film or any III–V compound but AlN. For Si–Si and Si–H bonds, ωB97M-V's barriers are 4 kJ/mol (5%) off on average against five etch rates of silicon, in baths with no oxidant. The products' complex is the lowest oxidised form that was found, which may lie further steps beyond the last saddle. In our own tests, three new searches in place of the one, with an earlier and less thorough way of following them up, moved 102 barriers by 4 kJ/mol (6%) on average, 13 of them by over 10, and by at most 26. Converging and vibrating the structures again in a triple-zeta basis on every atom moved 21 smaller cases' barriers by 1.2 kJ/mol (1.4%) on average, and by at most 4. The forces leave out the grid's response. Adding it, on a finer grid, moved 34 structures' free energies by 0.3 kJ/mol on average (0.4% of a typical barrier), and by at most 3.", "separate_reactants": {"about": "The zero of every level is the cluster alone at 1 mol/L, and the etchant together with its waters at 1 mol/L, each in the continuum.", "cluster": {"centre": "Si2", "centre's_charge": 0.52, "centre's_neighbours": [{"atoms": "Si2–Si5", "group": "SiH₃, which leaves", "length_ang": 2.355, "bond_order": 0.95, "charge": 0.36}, {"atoms": "Si2–O1", "group": "OH", "length_ang": 1.682, "bond_order": 0.74, "charge": -0.9, "hydrogen_bonds_accepted": 0, "angle_from_the_leaving_atom": 111}, {"atoms": "Si2–Si3", "group": "SiH₃", "length_ang": 2.348, "bond_order": 0.97, "charge": 0.39, "angle_from_the_leaving_atom": 110}, {"atoms": "Si2–Si4", "group": "SiH₃", "length_ang": 2.355, "bond_order": 0.95, "charge": 0.36, "angle_from_the_leaving_atom": 109}], "highest_filled_eV": -9.275, "lowest_empty_eV": 0.667}, "etchant_with_its_waters": {"molecules": "Cl₂ + 3 H₂O", "highest_filled_eV": -10.722, "imaginary_modes_counted_as_real_per_cm": ["30i"]}}, "mechanism": "oxidation in one step", "lowest_path_found": [{"point": "the reactants' complex", "molecules": "Si₄H₁₀O + Cl₂ + 3 H₂O", "free_energy_at_25_C_kJ_per_mol": {"ωB97M-V": 17.9, "PBE0-D3(BJ)": 14.2, "r²SCAN-D4": 17.3, "LC-ωPBE-D3(BJ)": 15.2, "ωB97M-V in C-PCM": 18.1}, "energy_without_thermal_terms_by_ωB97M-V_kJ_per_mol": -41.1, "centre": "Si2", "centre's_charge": 0.47, "centre's_neighbours": [{"atoms": "Si2–Si5", "group": "SiH₃, which leaves", "length_ang": 2.348, "bond_order": 0.98, "charge": 0.39}, {"atoms": "Si2–O1", "group": "OH", "length_ang": 1.687, "bond_order": 0.72, "charge": -0.86, "hydrogen_bonds_accepted": 1, "angle_from_the_leaving_atom": 106}, {"atoms": "Si2–Si3", "group": "SiH₃", "length_ang": 2.353, "bond_order": 0.96, "charge": 0.37, "angle_from_the_leaving_atom": 111}, {"atoms": "Si2–Si4", "group": "SiH₃", "length_ang": 2.355, "bond_order": 0.96, "charge": 0.37, "angle_from_the_leaving_atom": 110}]}, {"point": "saddle 1", "what": "Between the two ends of its descents, Si2–Cl7 forms, Si5–Cl7 forms, Si2–Si5 breaks and Cl6–Cl7 breaks.", "unstable_mode_per_cm": "154i", "that_mode_mostly_changes": ["Si5–Cl7", "Si2–Cl7", "Cl6–Cl7", "Si2–Si5"], "free_energy_at_25_C_kJ_per_mol": {"ωB97M-V": 73.1, "PBE0-D3(BJ)": 49.6, "r²SCAN-D4": 39.2, "LC-ωPBE-D3(BJ)": 84.3, "ωB97M-V in C-PCM": 77.3}, "energy_without_thermal_terms_by_ωB97M-V_kJ_per_mol": 8.4, "centre": "Si2", "centre's_charge": 0.53, "centre's_neighbours": [{"atoms": "Si2–Si5", "group": "SiH₃(Cl), which leaves", "length_ang": 2.514, "bond_order": 0.74, "charge": 0.39}, {"atoms": "Si2–O1", "group": "OH", "length_ang": 1.652, "bond_order": 0.78, "charge": -0.89, "hydrogen_bonds_accepted": 1, "angle_from_the_leaving_atom": 114}, {"atoms": "Si2–Si3", "group": "SiH₃", "length_ang": 2.368, "bond_order": 0.91, "charge": 0.4, "angle_from_the_leaving_atom": 92}, {"atoms": "Si2–Si4", "group": "SiH₃", "length_ang": 2.351, "bond_order": 0.95, "charge": 0.39, "angle_from_the_leaving_atom": 118}, {"atoms": "Si2–Cl7", "group": "Cl(Cl)(Si)", "length_ang": 2.79, "bond_order": 0.16, "charge": 0.02, "hydrogen_bonds_accepted": 0, "angle_from_the_leaving_atom": 63}], "other_changing_bonds": [{"atoms": "Si5–Cl7", "length_ang": 2.779, "bond_order": 0.17}, {"atoms": "Cl6–Cl7", "length_ang": 2.2, "bond_order": 0.73}]}, {"point": "the products' complex", "molecules": "Si₄H₉OCl + Cl⁻ + H₃O⁺ + 2 H₂O", "free_energy_at_25_C_kJ_per_mol": {"ωB97M-V": -390.6, "PBE0-D3(BJ)": -368.8, "r²SCAN-D4": -373.7, "LC-ωPBE-D3(BJ)": -390.0, "ωB97M-V in C-PCM": -381.4}, "energy_without_thermal_terms_by_ωB97M-V_kJ_per_mol": -467.8, "centre": "Si2", "centre's_charge": 0.82, "centre's_neighbours": [{"atoms": "Si2–Si5", "group": "SiH₃(O), which leaves", "length_ang": 3.129, "bond_order": 0, "charge": 1.02}, {"atoms": "Si2–O1", "group": "O(Si)", "length_ang": 1.644, "bond_order": 0.74, "charge": -1.0, "hydrogen_bonds_accepted": 0}, {"atoms": "Si2–Si3", "group": "SiH₃", "length_ang": 2.353, "bond_order": 0.94, "charge": 0.38}, {"atoms": "Si2–Si4", "group": "SiH₃", "length_ang": 2.348, "bond_order": 0.95, "charge": 0.4}, {"atoms": "Si2–Cl7", "group": "Cl", "length_ang": 2.154, "bond_order": 0.75, "charge": -0.42, "hydrogen_bonds_accepted": 0}]}], "barrier": {"at_25_C_kJ_per_mol": {"ωB97M-V": 73.1, "PBE0-D3(BJ)": 49.6, "r²SCAN-D4": 39.2, "LC-ωPBE-D3(BJ)": 84.3, "ωB97M-V in C-PCM": 77.3}, "range_over_the_methods_kJ_per_mol": 45.1, "that_range_as_percent_of_ωB97M-V's_barrier": 62, "by_ωB97M-V_it_runs": "from the separate reactants to saddle 1", "its_parts_by_ωB97M-V_kJ_per_mol": {"energy_in_a_vacuum": -14.8, "the_continuum": 23.2, "zero_point_energy": 8.7, "thermal_enthalpy": -1.8, "minus_T_times_entropy": 57.9}, "the_same_rise_by_the_structures'_B3LYP-D4_kJ_per_mol": 55.3}, "rates": [{"celsius": 25, "barrier_by_ωB97M-V_kJ_per_mol": 73.1, "log10_of_the_rate_per_second_with_1_mol_per_L_of_etchant": {"ωB97M-V": 0.0, "PBE0-D3(BJ)": 4.1, "r²SCAN-D4": 5.9, "LC-ωPBE-D3(BJ)": -2.0, "ωB97M-V in C-PCM": -0.8}, "log10_of_the_dilute_rate_constant_from_the_separate_reactants_by_ωB97M-V_L_per_mol_s": 0.0}, {"celsius": 80, "barrier_by_ωB97M-V_kJ_per_mol": 84.0, "log10_of_the_rate_per_second_with_1_mol_per_L_of_etchant": {"ωB97M-V": 0.4, "PBE0-D3(BJ)": 3.9, "r²SCAN-D4": 5.5, "LC-ωPBE-D3(BJ)": -1.2, "ωB97M-V in C-PCM": -0.2}}], "net_reaction": {"about": "That bond's reaction with the neutral reagent, between separate molecules in the continuum with no explicit water, each at 1 mol/L but for water, which is pure. The path's own products may differ from these, as by taking up water. Against eight measured equilibria, ωB97M-V's net reactions are 28 kJ/mol (109%) too favourable for the four in which HF replaces a borate's OH, and 6 (47%) off on average for the rest.", "smiles": "ClCl + O[Si]([SiH3])([SiH3])[SiH3] >> O[Si]([SiH3])([SiH3])Cl + [SiH3]Cl", "free_energy_at_25_C_kJ_per_mol": {"ωB97M-V": -377.8, "PBE0-D3(BJ)": -359.5, "r²SCAN-D4": -370.9, "LC-ωPBE-D3(BJ)": -372.2, "CCSD(T)": -374.9, "ωB97M-V in C-PCM": -375.5}, "energy_without_thermal_terms_by_ωB97M-V_kJ_per_mol": -379.5}, "starts_in_the_search": 7790, "series": ["Si–SiH₃, with OH or SiH₃ on the centre, in which what changes is the number of SiH₃ groups on the centre", "Si(OH)–SiH₃, with SiH₃ or GeH₃ on the centre, in which what changes is the number of GeH₃ groups on the centre", "M(OH) with three M′H₃ groups, one of which leaves, in which what changes is the elements M and M′", "Si(SiH₃)(OH)R–SiH₃, in which what changes is the group R on the centre", "Si(SiH₃)₂(OH)–SiH₃ with each etchant"], "structures_ang": {"the separate cluster": ["O 1.769 0.957 -0.796", "Si 0.400 0.199 -0.180", "Si 0.738 -2.098 -0.523", "Si 0.139 0.630 2.121", "Si -1.545 0.896 -1.312", "H 1.812 1.925 -0.749", "H 1.955 -2.570 0.191", "H -0.440 -2.839 0.001", "H 0.890 -2.403 -1.970", "H 1.317 0.153 2.893", "H -0.026 2.088 2.373", "H -1.073 -0.075 2.619", "H -1.761 2.358 -1.143", "H -2.724 0.178 -0.758", "H -1.449 0.602 -2.767"], "the reactants' complex": ["O 0.336 -0.785 0.179", "Si -0.003 0.234 -1.121", "Si 1.886 0.458 -2.506", "Si -0.640 2.334 -0.269", "Si -1.792 -0.750 -2.280", "Cl 1.027 -3.106 -0.399", "Cl 1.583 -5.031 -0.915", "O -0.310 0.753 3.561", "O -1.705 -1.086 2.056", "O 1.885 0.165 2.066", "H -1.047 -1.067 1.326", "H 3.043 0.971 -1.724", "H 2.266 -0.847 -3.110", "H 1.588 1.420 -3.601", "H 0.463 2.931 0.531", "H -0.967 3.256 -1.389", "H -1.836 2.200 0.605", "H -1.398 -2.052 -2.878", "H -2.937 -0.977 -1.357", "H -2.227 0.165 -3.368", "H -0.277 0.463 4.485", "H 1.164 0.452 2.685", "H -2.522 -0.742 1.663", "H -0.901 0.104 3.105", "H 2.327 0.983 1.789", "H 0.995 -0.445 0.864"], "saddle 1": ["O -0.475 -1.016 0.161", "Si 0.744 -0.240 0.961", "Si 0.415 -0.802 3.238", "Si 2.914 -0.823 0.271", "Si 0.276 2.186 1.423", "Cl 0.968 1.876 -3.374", "Cl 0.877 1.513 -1.206", "O -0.336 -1.726 -2.359", "O -2.406 -0.106 -3.069", "O -2.908 0.272 -0.386", "H -0.357 -1.285 -0.804", "H 1.518 -0.213 4.037", "H 0.434 -2.284 3.358", "H -0.890 -0.275 3.710", "H 2.919 -1.124 -1.182", "H 3.825 0.315 0.555", "H 3.384 -2.018 1.022", "H 1.139 3.303 0.985", "H 0.429 2.089 2.901", "H -1.150 2.424 1.096", "H 0.477 -1.458 -2.814", "H -1.056 -1.158 -2.738", "H -3.161 -0.563 -3.469", "H -2.681 0.083 -2.137", "H -2.816 1.195 -0.104", "H -2.084 -0.166 -0.078"], "the products' complex": ["O 0.220 0.219 1.218", "Si 1.543 0.978 0.602", "Si 1.000 2.826 -0.748", "Si 3.149 -0.573 -0.126", "Si -1.042 0.396 2.266", "Cl 0.515 -0.180 -2.195", "Cl 2.461 1.889 2.325", "O -2.347 0.323 -1.109", "O -2.706 -2.057 -0.408", "O -0.317 -2.757 -0.693", "H -1.435 0.269 -1.498", "H 1.896 2.878 -1.930", "H 1.209 4.077 0.035", "H -0.417 2.797 -1.185", "H 3.773 -0.118 -1.393", "H 4.224 -0.669 0.901", "H 2.564 -1.925 -0.299", "H -1.780 1.647 1.968", "H -1.932 -0.774 2.106", "H -0.534 0.446 3.657", "H -2.922 0.610 -1.837", "H 0.046 -1.967 -1.172", "H -1.713 -2.413 -0.468", "H 0.169 -2.789 0.148", "H -2.641 -1.043 -0.690", "H -2.980 -2.090 0.526"]}, "run_times": ["search by a learned potential (OrbMol-v2) plus a model of solvation (26 atoms): 777 s on 32 vCPUs (AMD EPYC).", "convergence of saddles, with the descents to their ends, by B3LYP-D4 in C-PCM water, in PySCF (26 atoms): 889 s on 8 vCPUs (AMD EPYC).", "relaxation of the lowest candidates by B3LYP-D4 in C-PCM water, in PySCF, 2 runs (26 atoms): 436 to 616 s each on 8 vCPUs (AMD EPYC).", "vibrations by B3LYP-D4 in C-PCM water, in PySCF, 3 runs (26 atoms): 482 to 668 s each on 32 vCPUs (AMD EPYC).", "search by a learned potential (OrbMol-v2) plus a model of solvation, 3 runs (11 to 15 atoms): 21 to 191 s each on 16 vCPUs (AMD EPYC, Intel Xeon).", "relaxation of the lowest candidates by B3LYP-D4 in C-PCM water, in PySCF, 5 runs (2 to 15 atoms): 12 to 129 s each on 4 vCPUs (AMD EPYC, Intel Xeon).", "vibrations by B3LYP-D4 in C-PCM water, in PySCF (15 atoms): 125 s on 16 vCPUs (AMD EPYC).", "vibrations by B3LYP-D4 in C-PCM water, in PySCF, 4 runs (2 to 12 atoms): 7 to 152 s each on 4 vCPUs (AMD EPYC).", "search by a learned potential (OrbMol-v2) plus a model of solvation, 2 runs (2 to 5 atoms): 12 to 16 s each on 4 vCPUs (AMD EPYC).", "def2-TZVPD single points in PySCF, in four functionals in SMD water, and in ωB97M-V also in C-PCM and a vacuum, 8 runs (2 to 26 atoms): 25 to 1,317 s each on 4 vCPUs (AMD EPYC, Intel Xeon)."]}